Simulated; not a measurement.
{"formula": "Pd7Cu2Ag3", "space_group": "Fmmm", "property": "Bader charges", "method": {"name": "r²SCAN, with Bader's analysis of the density", "program": "our DFT code", "known_error": "In our tests on over 100 crystals, our DFT code's and VASP's mean charges of an element differed by 0.01 e in the median, and by about 0.3 e at most, in perchlorates, where our DFT code's match a calculation with all the electrons."}, "notes": ["Sites are numbered by element in the order of the structure's list, and are given only where an element's atoms differ by 0.05 e or more.", "A Bader charge is not an oxidation state: in a salt it's usually smaller, and in an alloy it also counts how the atoms share the space.", "Our own script averages the atoms' charges, and gives any maximum of the density on a bond between two like atoms of a non-metal or metalloid to those atoms.", "Electrons between the atoms, as in an electride, count as an atom's unless the density has a maximum there."], "structure": {"cell": {"a": 5.51, "b": 7.889, "c": 16.504}, "sites": [["Pd", "4a", 0, 0, 0], ["Pd", "8f", 0.25, 0.25, 0.25], ["Pd", "16j", 0.25, 0.25, 0.0852], ["Cu", "8i", 0, 0, 0.3338], ["Ag", "4b", 0, 0, 0.5], ["Ag", "8i", 0, 0, 0.1692]], "relaxed_in": "r²SCAN", "starting_structure": "a calculated one from the Alexandria database"}, "values": {"mean_charges_e": {"Pd": -0.13, "Cu": 0.29, "Ag": 0.11}, "charges_of_unlike_sites_e": {"Pd1": -0.06, "Pd2": -0.16, "Pd3": -0.13}, "mean_basin_volumes_Å3": {"Pd": 15.8, "Cu": 11.8, "Ag": 15.1}}, "ground_state": {"method": "r²SCAN", "program": "our DFT code", "energy_above_hull_meV_per_atom": 42, "magnetic_order": "none"}, "run_times": {"this_property": ["Our DFT code, r²SCAN single point with Bader charges (12 atoms, 495 k-points): 1.7 min on 4 vCPUs (Intel Xeon)."]}}